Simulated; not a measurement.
{"formula": "CdNiRhF6", "space_group": "P-31c", "property": "Bader charges", "method": {"name": "r²SCAN+U (U = 2.4 eV on Ni), with Bader's analysis of the density", "program": "our DFT code", "known_error": "In our tests on over 100 crystals, our DFT code's and VASP's mean charges of an element differed by 0.01 e in the median, and by about 0.3 e at most, in perchlorates, where our DFT code's match a calculation with all the electrons."}, "notes": ["A Bader charge is not an oxidation state: in a salt it's usually smaller, and in an alloy it also counts how the atoms share the space.", "Our own script averages the atoms' charges, and gives any maximum of the density on a bond between two like atoms of a non-metal or metalloid to those atoms.", "The remaining notes are on the crystal's structure and ground state.", "r²SCAN+U can choose the wrong magnetic order, or give one to a crystal that really has none."], "caution": "The crystal's structure or ground state is in some doubt; see the notes after the results.", "structure": {"cell": {"a": 5.374, "c": 9.466}, "sites": [["Cd", "2b", 0, 0, 0], ["Ni", "2c", "1/3", "2/3", 0.25], ["Rh", "2d", "2/3", "1/3", 0.25], ["F", "12i", 0.0187, 0.3541, 0.1338]], "relaxed_in": "r²SCAN+U (U = 2.4 eV on Ni)", "starting_structure": "a calculated one from the Alexandria database"}, "values": {"mean_charges_e": {"Cd": 1.55, "Ni": 1.5, "Rh": 1.28, "F": -0.72}, "mean_basin_volumes_Å3": {"Cd": 14.6, "Ni": 8.7, "Rh": 15.2, "F": 13.3}}, "ground_state": {"method": "r²SCAN+U", "program": "our DFT code", "energy_above_hull_meV_per_atom": 132, "magnetic_order": "ferrimagnetic", "kind_of_order_is_decided_in_this_method": false}, "notes_on_the_results": {"notes": ["The remaining notes are on the crystal's structure and ground state.", "The magnetic order is undecided, since the lowest states are too close to rank with confidence.", "The gap depends on the order: in r²SCAN+U and on the same k-points, another state, with opposed spins and no net moment, has a gap that is 0.12 eV wider.", "A distortion to a lower symmetry strains the crystal by up to 2.6% and shifts atoms by up to 0.07 Å, which is averaged out in the structure that is given.", "The crystal has moments on Rh, which has no U, and in our tests on such compounds the gap in r²SCAN+U was typically a third of HSE06's.", "The ground state leaves out spin–orbit coupling, which is strong on Rh, and can change or remove the moments, and with them the order and any gap."]}, "run_times": {"this_property": ["Our DFT code, r²SCAN+U single point with Bader charges (36 atoms, 90 k-points, spin-polarised): 3.4 min on 16 vCPUs (Intel Xeon)."]}}